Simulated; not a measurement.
{"formula": "Sn3S4", "space_group": "C2/m", "property": "large polarons", "method": {"name": "r²SCAN+rVV10, by Fröhlich's model and Feynman's solution of it, from the band masses, the Born charges and the vibrations at Γ, with the response to a field in r²SCAN", "program": "dft", "known_error": "In our tests on six simple semiconductors and halides, the electrons' coupling lay within 20% of the value that follows from measurements in five (listed by Devreese, arXiv:cond-mat/0004497) and was half of it in CuCl (whose measured phonon we took from memory), and holes, edges of d or f bands and compounds of Pb, Bi or Po weren't tested."}, "notes": ["Spin–orbit coupling is left out. Where an edge is made of the levels of Sn, other than s levels, it can change that carrier's mass severalfold, and the other values change with the mass.", "Masses are in electron masses, at the polar phonons' energy from each band edge, and α is the Fröhlich coupling. The model leaves out short-range forces, which can trap a carrier whatever its α.", "Here k is in the reciprocal vectors of the cell that is given."], "caution": "Some of these results are doubtful; see the notes after them.", "structure": {"cell": {"a": 15.052, "b": 3.766, "c": 6.293, "beta": 108.37}, "sites": [["Sn", "2a", 0, 0, 0], ["Sn", "4i", 0.2588, 0, 0.2745], ["S", "4i", 0.1462, 0, 0.8425], ["S", "4i", 0.4189, 0, 0.7339]], "relaxed_in": "r²SCAN+rVV10", "starting_structure": "a calculated one from the Alexandria database"}, "values": {"electron_frohlich_coupling": 0.629, "electron_polaron_binding_meV": 16, "electron_polaron_mass_m_e": 0.23, "hole_frohlich_coupling": 0.741, "hole_polaron_binding_meV": 19, "hole_polaron_mass_m_e": 0.34, "mean_longitudinal_polar_phonon_meV": 25}, "ground_state": {"method": "r²SCAN+rVV10", "program": "dft", "energy_above_hull_meV_per_atom": 90, "magnetic_order": "none"}, "notes_on_the_results": {"notes": ["ε∞ is 13.14 and ε₀ is 36.7, and 1/ε∞ − 1/ε₀, as a mean over directions, is 0.0486. The longitudinal polar modes that screen most lie between 10 and 40 meV. One mean stands for them only roughly.", "Electrons, at the zone-boundary point k = (1, 0, −0.5): the conductivity mass is 0.19, and α uses ⟨√m⟩² = 0.27. Summed over the polar modes, α is 0.63, and with a mean phonon of 25 meV the length √(ħ/2mω) is 23.7 Å. The polaron is bound by 15.8 meV, and its mass is 0.23. With the band's anisotropy, the coupling is taken to add to the polaron's mass as α = 0.92 would in a round band. By direction and band, the masses run from about 0.077 to 1.8 or more, so one mass stands for them only roughly.", "Holes, at the zone-boundary point k = (1, 0, −0.5): the conductivity mass is 0.28, and α uses ⟨√m⟩² = 0.38. Summed over the polar modes, α is 0.74, and with a mean phonon of 25 meV the length √(ħ/2mω) is 19.9 Å. The polaron is bound by 18.6 meV, and its mass is 0.34. With the band's anisotropy, the coupling is taken to add to the polaron's mass as α = 1.00 would in a round band. By direction and band, the masses run from about 0.12 to 1.1 or more, so one mass stands for them only roughly.", "With so narrow a calculated gap, ε∞ and a light band's mass can be far off, and the polarons' values with them.", "The remaining notes are on the crystal's structure and ground state.", "In r²SCAN+rVV10, a gap as narrow as this crystal's is often half the real one, or less."]}, "run_times": {"this_property": ["r²SCAN+rVV10 finite-difference Γ-point phonons with their ground state (7 atoms, 225 k-points): 45 s on 16 vCPUs (AMD EPYC).", "r²SCAN DFPT permittivity and Born charges with their ground state (7 atoms, 225 k-points, 450-point k-mesh for the density and further k-points of its own for the field's response): 4.0 min on 4 vCPUs (Intel Xeon Platinum 8488C).", "r²SCAN+rVV10 single point with band energies (7 atoms, 135 k-points, bands at 105 k-points): 7 s on 16 vCPUs (AMD EPYC).", "Together these used 30 vCPU-minutes."]}}